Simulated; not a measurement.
{"formula": "La3CuAl3Ge2", "space_group": "P-62m", "property": "optical response and colour of a metal", "method": {"name": "r²SCAN", "program": "dft", "known_error": "In our tests on 21 metals, its reflectance near 633 nm missed the measured one by 4 percentage points in the median, but by 19 to 28 in copper, TiN and AuAl₂, and in an earlier test by 38 in VN."}, "notes": ["The spectrum is that of independent particles, without local fields or spin–orbit coupling. The free electrons' damping isn't calculated, but taken as 0.1 eV. The transitions between bands are smeared by 0.1 eV, and their lifetimes, which would smooth peaks and dips, are left out.", "A reflectance is a flat surface's at normal incidence, and the colour is that of its mirror reflection in daylight. They and ε are means over polarisations. The film is free-standing and has that mean ε, and the sunlight is AM1.5G. The sphere is far smaller than the wavelength, and a value for a range is a mean over photon energy.", "r²SCAN misplaces the f levels of La, so the transitions from or to them are unreliable.", "The lowest plasmon is taken as the first energy at which ε₁ rises through zero with an ε₂ under 2, or under 5 if that zero is sharp. The strongest peak of energy loss can lie far higher. Over 8 eV ε₁ often grazes zero, so the plasmon can be many eV wide, and another zero could have counted. Its energy hasn't been tested against measurement."], "values": {"unscreened_plasma_energy_of_free_electrons_eV": 2.74, "least_unscreened_plasma_energy_over_polarisations_eV": 2.35, "polarisation_of_plasmon_and_onset": "across c", "lowest_plasmon_eV": 13.56, "interband_onset_eV": null, "reflectance_percent": {"450 nm": 56, "550 nm": 57, "633 nm": 57, "650 nm": 57}, "permittivity_at_633_nm": {"ε1": 4.5, "ε2": 30}, "interband_ε2": {"0.5 eV": 25, "0.75 eV": 15, "1 eV": 27, "1.25 eV": 42, "1.5 eV": 29, "2 eV": 30, "3 eV": 16, "5 eV": 6.8}, "colour_CIELAB": {"L*": 80, "a*": 0, "b*": 1, "C*": 1}, "sunlight_absorbed_by_an_opaque_piece_percent": 43, "daylight_through_a_10_nm_film_percent": 17, "width_of_hyperbolic_range_eV": 0.0, "absorption_of_a_small_sphere_in_water_um2_per_um3": {"400 to 700 nm": 12, "700 to 1350 nm": 3.5}, "mean_interband_ε2_from_800_to_2500_nm": 28}, "structure": {"cell": {"a": 7.339, "c": 4.37}, "sites": [["La", "3f", 0.4031, 0, 0], ["Cu", "1a", 0, 0, 0], ["Al", "3g", 0.7795, 0, 0.5], ["Ge", "2d", "1/3", "2/3", 0.5]], "relaxed_in": "r²SCAN", "starting_structure": "a calculated one from the Alexandria database"}, "ground_state": {"method": "r²SCAN", "program": "dft", "energy_above_hull_meV_per_atom": 66, "magnetic_order": "none"}, "notes_on_the_results": {"notes": ["The free electrons' plasma energy is 2.74 eV (2.9 across c and 2.4 along c). The plasmon is given for light polarised across c, where the crystal conducts best. That polarisation's ε₁ first rises through zero at 0.61 eV, but with an ε₂ of 24 that is too damped to count as a plasmon. The lowest zero that is sharp, or has little loss, is the plasmon at 13.56 eV.", "Up to 8 eV, the mean ε₂ of the transitions between bands has a local peak of 42 at 1.2 eV. For light polarised across c, the ε₂ of the transitions between bands is already over 1 at 0.3 eV, the lowest energy that is looked at, so no onset is given. A clear window, in which it stays under 1 just above the plasmon, is looked for only where the plasmon lies under 5 eV.", "At 633 nm, by axis, ε is 6.1 + 38i across c and 1.2 + 16i along c. Depending on the polarisation, it reflects 61% across c and 49% along c, a contrast of 13 points by the unrounded values.", "The absorption of a small sphere of it in water has no strong, clear peak between 0.5 and 5 eV, but rises to 78 μm² per μm³ by 5 eV. The sphere's plasmon needs ε₁ near −3.5 and a small ε₂.", "From 2.03 eV to 3.22 eV, ε₁ is negative for one polarisation and positive for another, and that is the widest of several such stretches. But to count as hyperbolic it has to be larger in size than ε₂ in both, and no such range is 0.05 eV wide. Within that stretch it comes nearest at 2.92 eV, where ε is −5.6 + 16i across c and 3.7 + 16i along c."]}, "run_times": {"this_property": ["r²SCAN single point with independent-particle optics (9 atoms, 360 k-points, 140 bands, k·p interpolation between the k-points): 87 s on 4 vCPUs (AMD EPYC)."]}}